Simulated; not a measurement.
{"formula": "TiV2Rh", "space_group": "F-43m", "property": "magnetic ordering temperature, exchange couplings and magnons", "method": {"name": "r²SCAN linear response, with a classical Monte Carlo", "program": "The DFT code and UppASD 6.0.2"}, "notes": ["The spins are turned slightly, with all the electrons free to relax, and the energy is mapped on E = −Σ J e·e over pairs of unit vectors, so a positive J favours parallel spins.", "The Curie–Weiss temperature is much rougher than an ordering temperature, and can have the wrong sign where couplings compete.", "A coupling's neighbours are the number of such pairs that an atom of its first site has, on average.", "An element's sites are numbered as they come in the structure.", "The remaining notes are on the crystal's structure and ground state.", "r²SCAN can give a metal moments that are too large, or that the real one lacks, and can choose the wrong order."], "caution": "Some of these results are doubtful; see the notes after them.", "values": {"curie_temperature_K": 738, "mean_field_temperature_K": 975, "curie_weiss_temperature_K": -401, "model_keeps_the_order": true, "magnon_bandwidth_meV": 479, "spin_wave_stiffness_meV_Å2": 2340, "exchange_stiffness_pJ_per_m": 13, "mean_spins_with_what_they_induce_μB": {"V1": 0.65, "V2": 1.45}, "chief_couplings": [{"pair": "V1–V2", "distance_Å": 2.64, "neighbours": 4, "spins": "opposed", "J_meV": -48.5}, {"pair": "V1–V2", "distance_Å": 5.05, "neighbours": 12, "spins": "opposed", "J_meV": -3.2}, {"pair": "V1–V2", "distance_Å": 7.92, "neighbours": 4, "spins": "opposed", "J_meV": -1.2}, {"pair": "V1–V2", "distance_Å": 7.92, "neighbours": 12, "spins": "opposed", "J_meV": 0.5}, {"pair": "V1–V1", "distance_Å": 4.31, "neighbours": 12, "spins": "parallel", "J_meV": -7.1}, {"pair": "V1–V1", "distance_Å": 6.1, "neighbours": 6, "spins": "parallel", "J_meV": 3.2}, {"pair": "V2–V2", "distance_Å": 4.31, "neighbours": 12, "spins": "parallel", "J_meV": 5.2}]}, "structure": {"cell": {"a": 6.095}, "sites": [["Ti", "4a", 0, 0, 0], ["V", "4b", 0.5, 0.5, 0.5], ["V", "4c", 0.25, 0.25, 0.25], ["Rh", "4d", 0.75, 0.75, 0.75]], "relaxed_in": "r²SCAN", "starting_structure": "a calculated one from the Open Quantum Materials Database"}, "ground_state": {"method": "r²SCAN", "program": "dft", "energy_above_hull_meV_per_atom": 67, "magnetic_order": "ferrimagnetic"}, "notes_on_the_results": {"notes": ["In this calculation it is a metal. The moments on Ti (0.15 μB) and Rh (0.10 μB) count as induced, and not as spins. Induced moments are by Hirshfeld's partitioning.", "All of one atom's couplings add up to: V1 +153, V2 +321 meV. In such a sum each counts as positive where it favours this order. The model fades them out between 12 and 24 Å, and each sum is of the faded ones, though the chief couplings are given whole. In the model, parallel spins lie 227 meV per spin above this order, with the structure held.", "In the model this order is stable against every small turn, so no spiral, canting or other order lies lower.", "Pairs with the small moments of V1 carry 86% of the couplings. Such moments change their size as they turn, which the model leaves out, so the temperatures are rough. In a ferrimagnet the Curie–Weiss temperature describes only the susceptibility far above the transition, and says little about the transition itself.", "The magnons are from linear spin-wave theory without anisotropy. The higher magnons would be broadened by the electrons' spin flips.", "The response is on a k-mesh of 1,728 points, with a smearing of 0.1 eV.", "A metal's distant couplings converge slowly. In our test on 142 metals of up to 16 atoms, by the force theorem, a k-mesh 1.5 times as fine, with the couplings faded out by 36 Å, changed the mean-field temperature by a median 1%. It changed those stiffnesses and magnon speeds that we would give as values by a median 3%, and one in ten by over 14%, and it reversed the order's stability against small turns in 9 of the metals."]}, "run_times": {"this_property": ["r²SCAN single point (4 atoms, 7×7×7 k-mesh, spin-polarised, light settings): 7 s on 4 vCPUs (Intel Xeon).", "r²SCAN single point with exchange couplings (4 atoms, 12×12×12 k-mesh, spin-polarised): 8.0 min on 8 vCPUs (Intel Xeon).", "UppASD, classical Heisenberg Monte Carlo temperature scan with the model's ground state and spin waves (2 spins and 2,058 couplings per cell, supercells of some thousands of spins): 8.1 min on 4 vCPUs (AMD EPYC).", "Together these used 97 vCPU-minutes."]}}